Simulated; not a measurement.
{"material": "amorphous Fe₅₂Co₂₈Zr₂₀", "nominal_atomic_percent": {"Co": 28.0, "Fe": 52.0, "Zr": 20.0}, "how_its_cells_were_made": "The learned potential PET-OMat-S 1.0 cooled 4 melts of about 100 atoms (starting temperature 1600 to 1800 K) at 13 to 14 K/ps, with its pressure corrected to DFT's, to 45% of their starting temperature, and then to 300 K in a few ps. VASP, in r²SCAN at one k-point, with collinear spin from a ferromagnetic start, then relaxed each glass's atoms and volume at 0 K. So fast a quench leaves more disorder than a real glass has, and the composition may really crystallise or unmix.", "cell": "Number 2 of 4. One cell's values scatter about the glass's.", "atoms_in_the_cell": {"Co": 28, "Fe": 52, "Zr": 20}, "structure": {"method": "A learned potential's quench, relaxed in r²SCAN by VASP.", "cubic_cell_side_angstrom": 11.109, "positions_angstrom": {"Co": [[5.87, 1.8, 6.82], [8.21, 7.02, 1.92], [0.66, 5.13, 0.36], [0.93, 3.75, 5.27], [9.64, 2.01, 1.91], [6.26, 5.82, 3.91], [1.67, 10.19, 1.46], [2.78, 0.11, 8.9], [9.03, 10.26, 10.13], [9.74, 8.05, 3.47], [9.42, 7.27, 5.7], [1.52, 3.88, 7.62], [8.34, 8.29, 9.41], [7.84, 0.81, 3.28], [9.86, 9.09, 7.36], [2.01, 7.94, 4.78], [7.52, 8.42, 6.91], [4.3, 5.8, 1.91], [7.33, 5.87, 6.17], [5.13, 7.38, 10.99], [0.38, 7.34, 6.73], [7.69, 4.39, 9.89], [1.04, 1.47, 2.16], [0.96, 7.63, 0.37], [0.98, 8.4, 2.77], [7.48, 3.22, 3.3], [7.59, 7.75, 4.4], [9.09, 1.92, 10.23]], "Fe": [[0.37, 6.27, 4.32], [3.86, 9.25, 5.21], [3.87, 6.81, 4.11], [8.49, 0.13, 1.06], [3.5, 0.88, 2.0], [2.15, 0.98, 11.0], [1.62, 1.48, 6.69], [2.12, 4.02, 10.0], [2.34, 2.38, 3.94], [3.57, 3.26, 5.92], [10.74, 8.56, 9.48], [0.23, 2.78, 0.32], [10.6, 2.38, 7.23], [3.13, 8.0, 1.31], [0.43, 4.11, 2.77], [4.82, 9.27, 7.47], [1.0, 2.19, 9.19], [10.88, 0.33, 0.34], [6.45, 3.71, 5.35], [6.23, 9.11, 9.37], [5.24, 0.23, 8.61], [3.58, 7.99, 9.32], [6.66, 5.21, 1.7], [5.63, 7.63, 5.62], [3.52, 5.2, 8.17], [7.24, 9.12, 0.45], [6.01, 10.91, 2.0], [7.39, 6.66, 10.82], [1.91, 6.16, 2.25], [7.8, 1.46, 5.46], [6.51, 2.3, 9.3], [1.73, 9.5, 10.28], [6.79, 0.2, 10.49], [4.71, 5.39, 5.9], [10.59, 0.1, 6.11], [3.44, 7.33, 6.85], [2.92, 6.11, 10.98], [4.57, 1.64, 10.94], [2.76, 4.72, 3.99], [8.8, 9.8, 5.24], [5.74, 4.1, 7.71], [7.96, 9.5, 2.78], [10.47, 4.08, 9.35], [2.03, 5.67, 6.12], [3.7, 9.79, 2.84], [10.68, 4.96, 6.64], [9.95, 8.86, 0.87], [3.86, 0.43, 6.47], [11.09, 9.04, 5.12], [9.91, 6.62, 10.74], [10.57, 6.46, 2.01], [4.95, 4.03, 3.32]], "Zr": [[10.25, 2.2, 4.48], [5.14, 4.6, 10.49], [9.17, 4.35, 0.91], [8.27, 3.37, 7.42], [10.36, 10.66, 2.97], [4.31, 10.05, 0.02], [6.75, 2.37, 1.06], [1.92, 10.95, 4.38], [5.91, 6.71, 8.29], [10.99, 0.1, 8.77], [8.91, 5.18, 4.1], [1.17, 6.4, 8.9], [5.7, 8.06, 2.46], [5.08, 1.56, 4.08], [3.74, 2.45, 8.5], [9.08, 6.34, 8.19], [2.89, 3.5, 1.4], [1.85, 9.46, 7.28], [6.26, 10.21, 5.14], [7.91, 0.0, 7.84]]}}, "density": {"method": "The volume that VASP's r²SCAN gave after the learned potential's quench.", "known_error": "Against 31 measured amorphous metals it was 3% high on average, and its root-mean-square error in a change was 9%.", "g_per_cm3": 7.73}}